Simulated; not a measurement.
{"formula": "LaPd6P4", "space_group": "P-6m2", "property": "relaxed structure and formation energy", "method": {"name": "r²SCAN", "program": "dft", "known_error": "On compounds other than oxides and halides in our tests, it missed measured formation enthalpies by 0.06 eV per atom and volumes by 1.6% on average. Its competing phases and elements may have used any of our builds. Put on one zero, their energies agreed within 0.13 meV per atom in nine of ten, but about one magnetic run in fifty ended in another state."}, "notes": ["A learned potential took the relaxation's first steps, and DFT finished it. No distortion of lower symmetry was looked for, except any that an order of spins or orbitals brings, so the crystal may be unstable against one.", "The hull is built from a list of measured and predicted phases of these elements, in the same method. Most of those were relaxed by a learned potential and then loosely by DFT, which in a few left the potential's cell as it was.", "In our tests the cohesive energies of 22 transition metals missed by 0.4 eV per atom on average, and a compound carries its elements' errors in proportion.", "The states at the Fermi level are averaged over about 0.1 eV.", "A label such as Pd1 counts that element's sites, in the structure's order.", "The formation energy is relative to double hcp La, fcc Pd (ferromagnetic in r²SCAN, unlike the real metal; the moments lower that metal by about 10 meV per Pd atom) and black P (measured enthalpies usually start from red P or else from white P, which lies higher).", "Our list of phases has no other structure of this formula, so none was compared."], "values": {"formation_energy_eV_per_atom": -0.66, "energy_above_hull_meV_per_atom": 125, "cohesive_energy_eV_per_atom": 4.49, "band_gap_eV": 0.0, "states_at_fermi_level_per_eV_per_atom": 0.41, "unenhanced_sommerfeld_coefficient_mJ_per_K2_per_mol_of_atoms": 0.97, "density_g_per_cm3": 8.56, "volume_Å3_per_atom": 15.9, "magnetic_order": "none", "dimensions_of_bonding": 3, "is_polar": false, "nearest_neighbours_Å": {"Pd–P": 2.4, "La–P": 3.07}, "neighbours": {"La": "6 P at 3.07 Å, 12 Pd (6 at 3.16 and 6 at 3.59 Å) and 2 La at 3.97 Å [LaP₆ trigonal prism]", "Pd1": "5 P (1 at 2.49 and 4 at 2.62 Å), 6 Pd (2 at 2.81 and 4 at 2.96 Å) and 2 La at 3.59 Å", "Pd2": "4 P (2 at 2.40 and 2 at 2.59 Å), 6 Pd (2 at 2.88 and 4 at 2.96 Å) and 2 La at 3.16 Å [PdP₄ tetrahedron, angles 100 to 115°]", "P1": "9 Pd (3 at 2.49 and 6 at 2.59 Å)", "P2": "6 Pd (2 at 2.40 and 4 at 2.62 Å) and 2 La at 3.07 Å"}, "lowest_mixture_of_other_formulas": [{"formula": "La2Pd4P3", "space_group": "I-4m2", "share_of_atoms": 0.409, "formation_energy_eV_per_atom": -1.188, "structure_is_by_analogy": true}, {"formula": "Pd3P", "space_group": "Pnma", "share_of_atoms": 0.4, "formation_energy_eV_per_atom": -0.509, "structure_is_from": "the Materials Project"}, {"formula": "PdP2", "space_group": "C2/c", "share_of_atoms": 0.191, "formation_energy_eV_per_atom": -0.497, "structure_is_from": "the Materials Project"}], "energy_above_that_mixture_meV_per_atom": 125}, "structure": {"cell": {"a": 7.129, "c": 3.975}, "sites": [["La", "1a", 0, 0, 0], ["Pd", "3j", 0.5351, 0.4649, 0], ["Pd", "3k", 0.1986, 0.8014, 0.5], ["P", "1c", "1/3", "2/3", 0], ["P", "3k", 0.811, 0.189, 0.5]], "relaxed_in": "r²SCAN", "before_relaxation": {"source": "a guess, made by putting other elements into a known structure and scaling its cell", "space_group": "P-6m2", "cell": {"a": 7.103, "c": 3.972}, "sites": [["La", "1a", 0, 0, 0], ["Pd", "3j", 0.5357, 0.4643, 0], ["Pd", "3k", 0.1995, 0.8005, 0.5], ["P", "1c", "1/3", "2/3", 0], ["P", "3k", 0.8095, 0.1905, 0.5]]}}, "notes_on_the_results": {"notes": ["Through its 6 P, La shares faces with 2 La, edges with 12 Pd, and corners with 12 Pd. Through its 5 P, Pd1 shares edges with 2 La and 8 Pd, and corners with 4 La and 12 Pd (Pd–P–Pd 120 to 137°). Through its 4 P, Pd2 shares edges with 2 La and 6 Pd, and corners with 14 Pd (Pd–P–Pd 100 to 143°).", "No lower state came from starting with parallel spins."]}, "run_times": {"relaxation_and_ground_state": ["The learned potential PET-MAD, first guess at the structure, which DFT may not use (11 atoms): 11 s on 4 vCPUs (AMD EPYC).", "r²SCAN single point, 5 runs (11 atoms): from 18 s (225 k-points, light settings) to 40 s (225 k-points, spin-polarised, light settings) on 4 vCPUs (Intel Xeon), summing to 2.2 min.", "r²SCAN relaxation (11 atoms, 270 k-points, 5 steps): 10 s on 16 vCPUs (AMD EPYC).", "r²SCAN single point with band energies (11 atoms, 360 k-points, bands at 128 k-points): 9 s on 16 vCPUs (AMD EPYC).", "Together these used 14 vCPU-minutes."]}}